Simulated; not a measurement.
{"formula": "MgHgCd2Se4", "space_group": "I-42m", "property": "point defect", "of": {"defect": "In on Cd's site"}, "method": {"name": "HSE06 supercell at one k-point, with the atoms held where r²SCAN+rVV10 left them after a search in PBEsol, and corrected for its size", "program": "VASP 6.6.1, with our DFT code for the band gap and the permittivities, and pydefect 0.10.1 for the correction", "known_error": "Twenty donors' levels were 0.13 eV from measured ones on average, but the eight deeper than 0.1 eV were 0.3 off and the worst 1.2."}, "notes": ["Charges from +1 to −1 were calculated, in a supercell of 48 atoms whose images lie 11.3 Å apart. There, at one k-point, VASP relaxed eight defect structures with PBEsol, and then, with r²SCAN+rVV10, the best at each charge that the defect held. A relaxation stops, often at its first step in the second functional, once it is predicted to gain under 4 meV more in the first or 8 meV in the second, and that gain is counted. One that runs out of steps may have up to 50 meV left. The size correction (after Kumagai and Oba) uses a static permittivity of 10.7 to 11.7 by axis.", "A DX centre isn't ruled out, since the search has missed that deep state of charge −1 in other such donors. Only the nearest neighbours are listed, so longer bonds may be left out.", "A shallow level's depth isn't the hybrid's own, since the model takes its mass and permittivity from the study in r²SCAN.", "The remaining notes are on the crystal's structure and ground state.", "Without spin–orbit coupling, a narrow gap in r²SCAN+rVV10 of a compound of Sb, Te, Hg or Tl can be too wide as well as too narrow.", "With spin–orbit coupling a gap in r²SCAN+rVV10 is usually too narrow, so it needn't be nearer the real one than the gap without."], "values": {"host_band_gap_eV": 1.61, "stable_charges": [1, 0], "transition_levels": [{"charges": "+1/0", "above_valence_band_eV": 1.59, "below_conduction_band_eV": 0.01, "kind": "shallow donor"}]}, "structure": {"cell": {"a": 6.058, "c": 12.169}, "sites": [["Mg", "2a", 0, 0, 0], ["Hg", "2b", 0, 0, 0.5], ["Cd", "4d", 0, 0.5, 0.25], ["Se", "8i", 0.2423, 0.2423, 0.1232]], "relaxed_in": "r²SCAN+rVV10", "starting_structure": "a calculated one from the Alexandria database"}, "ground_state": {"method": "r²SCAN+rVV10", "program": "our DFT code", "energy_above_hull_meV_per_atom": 18, "magnetic_order": "none"}, "notes_on_the_results": {"notes": ["VASP then ran HSE06 on two of the defect's structures and on the perfect cell, with the atoms held. Those are the states that were stable in r²SCAN or might become so, and the hybrid hasn't tested any other charge. The valence-band top is the perfect cell's highest level, moved by r²SCAN's step from its k-point to the true top, and the gap of 1.6 eV is HSE06's by our DFT code. These values leave out spin–orbit coupling, which narrows the ground state's gap by 0.10 eV.", "As the Fermi level rises through the gap, the defect's charge goes from +1 to 0. (+1/0) is shallow: no deeper state of its electron was found, and a hydrogen-like model with a calculated band mass of 0.13 free-electron masses binds it by roughly 0.014 eV. No negative state was found to be stable in the gap.", "Counting from the valence-band top, the study from r²SCAN+rVV10's energies, in the same gap, has (+1/0) shallow, about 0.014 eV from its own band's edge by a hydrogen-like model.", "At a charge of +1, it has 4 Se at 2.59 Å, where Cd had 4 Se at 2.64 Å."]}, "run_times": {"this_property": ["Our DFT code, r²SCAN single point, 2 runs (8 atoms): 10 s (75 k-points) and 16 s (200 k-points) on 4 vCPUs (Intel Xeon).", "Our DFT code, r²SCAN single point with band energies, 3 runs (8 atoms, 75 k-points): from 11 s (bands at 3 k-points) to 28 s (bands at 49 k-points) on 4 vCPUs (Intel Xeon), summing to 54 s.", "Our DFT code, HSE06 single point (8 atoms, 75 k-points): 32 s on 16 vCPUs (Intel Xeon).", "Our DFT code, r²SCAN DFPT Γ-point phonons, permittivity and Born charges with their ground state (8 atoms, 5×5×5 k-mesh, 10×10×10 k-mesh for the field's response in a reduced basis): 21 min on 16 vCPUs (Intel Xeon).", "pydefect, finite-size charge corrections, 13 runs: 2 to 3 s each on 4 vCPUs (AMD EPYC), summing to 29 s.", "Its runs, timed or not, include those on the perfect crystal, and the semilocal search for the defect's structures."]}}